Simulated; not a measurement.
{"formula": "MnCuSb2", "space_group": "P-3m1", "property": "relaxed structure and formation energy", "method": {"name": "r²SCAN", "program": "dft", "known_error": "On magnetic metals in our tests, it missed measured formation enthalpies by 0.08 eV per atom and volumes by 2% on average. Its competing phases and elements may have used any of our builds. Put on one zero, their energies agreed within 0.13 meV per atom in nine of ten, but about one magnetic run in fifty ended in another state."}, "notes": ["A learned potential took the relaxation's first steps, and DFT finished it. No distortion of lower symmetry was looked for, except any that an order of spins or orbitals brings, so the crystal may be unstable against one.", "The values with spin–orbit coupling rest on a further run, with no atom moved and the spins started along c. All the others leave it out.", "The hull is built from a list of measured and predicted phases of these elements, in the same method. Most of those were relaxed by a learned potential and then loosely by DFT, which in a few left the potential's cell as it was.", "In our tests the cohesive energies of 22 transition metals missed by 0.4 eV per atom on average, and a compound carries its elements' errors in proportion.", "The states at the Fermi level are averaged over about 0.1 eV.", "The formation energy is relative to antiferromagnetic δ-Mn (lower in r²SCAN than its usual form), fcc Cu and rhombohedral Sb.", "Our list of phases has no other structure of this formula, so none was compared.", "r²SCAN can give a metal moments that are too large, or that the real one lacks, and can choose the wrong order."], "values": {"formation_energy_eV_per_atom": -0.073, "energy_above_hull_meV_per_atom": 45, "cohesive_energy_eV_per_atom": 3.13, "band_gap_eV": 0.0, "states_at_fermi_level_per_eV_per_atom": 0.4, "unenhanced_sommerfeld_coefficient_mJ_per_K2_per_mol_of_atoms": 0.94, "density_g_per_cm3": 7.43, "volume_Å3_per_atom": 20.22, "magnetic_order": "antiferromagnetic", "kind_of_order_is_decided_in_this_method": true, "net_moment_μB_per_formula_unit": 0.0, "formation_energy_with_spin_orbit_eV_per_atom": -0.073, "band_gap_with_spin_orbit_eV": 0.0, "states_at_fermi_level_with_spin_orbit_per_eV_per_atom": 0.39, "dimensions_of_bonding": 3, "is_polar": false, "nearest_neighbours_Å": {"Mn–Cu": 2.73, "Mn–Sb": 2.74}, "neighbours": {"Mn": "2 Cu at 2.73 Å and 6 Sb at 2.74 Å", "Cu": "2 Mn at 2.73 Å and 6 Sb at 2.76 Å", "Sb": "3 Mn at 2.74 Å and 3 Cu at 2.76 Å"}, "shortest_distances_of_other_pairs_Å": {"Sb–Sb": 3.61}, "lowest_mixture_of_other_formulas": [{"formula": "MnSb", "space_group": "P6_3/mmc", "share_of_atoms": 0.5, "formation_energy_eV_per_atom": -0.235, "structure_is_from": "the Materials Project"}, {"formula": "Cu", "share_of_atoms": 0.25}, {"formula": "Sb", "share_of_atoms": 0.25}], "energy_above_that_mixture_meV_per_atom": 45}, "structure": {"cell": {"a": 4.136, "c": 5.46}, "sites": [["Mn", "1a", 0, 0, 0], ["Cu", "1b", 0, 0, 0.5], ["Sb", "2d", "1/3", "2/3", 0.248]], "relaxed_in": "r²SCAN", "before_relaxation": {"source": "a calculated one, made by putting other elements into a structure from the Materials Project or the Crystallography Open Database and relaxing it with the learned potential PET-OMat", "space_group": "P-3m1", "cell": {"a": 4.127, "c": 5.395}, "sites": [["Mn", "1a", 0, 0, 0], ["Cu", "1b", 0, 0, 0.5], ["Sb", "2d", "1/3", "2/3", 0.2426]]}}, "notes_on_the_results": {"notes": ["The relaxed crystal is itself among the listed phases, one built by analogy."]}, "run_times": {"relaxation_and_ground_state": ["r²SCAN single point, 7 runs (spin-polarised): from 7 s (4 atoms, 144 k-points) to 15 s (4 atoms, 1,008 k-points, light settings) on 4 vCPUs (AMD EPYC), summing to 80 s.", "r²SCAN single point, 6 runs (spin-polarised): from 7 s (8 atoms, 576 k-points) to 37 s (16 atoms, 288 k-points, light settings) on 16 vCPUs (AMD EPYC), summing to 2.0 min.", "r²SCAN relaxation (4 atoms, 486 k-points, spin-polarised, 5 steps): 18 s on 4 vCPUs (AMD EPYC).", "r²SCAN relaxation, 3 runs (spin-polarised): from 19 s (8 atoms, 240 k-points, 5 steps) to 23 s (4 atoms, 3,072 k-points, 4 steps) on 16 vCPUs (AMD EPYC), summing to 61 s.", "r²SCAN single point with band energies (8 atoms, 576 k-points, bands at 166 k-points, spin-polarised): 19 s on 16 vCPUs (AMD EPYC).", "r²SCAN single point with density of states (8 atoms, 144 k-points, 1,152-point k-mesh for the density of states, spin-polarised): 17 s on 16 vCPUs (AMD EPYC).", "r²SCAN+SOC single point with density of states (8 atoms, 144 k-points, 1,152-point k-mesh for the density of states): 27 s on 16 vCPUs (AMD EPYC).", "Together these used 71 vCPU-minutes."]}}